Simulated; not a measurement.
{"formula": "Ca3AsN", "space_group": "Pnma", "property": "pair of antisites", "of": {"defect": "As and Ca on each other's sites", "charge": 0}, "method": {"name": "r²SCAN supercell, relaxed in a fixed cell", "program": "dft", "known_error": "It wasn't checked against measurement; in our tests larger cells changed it by up to 0.52 eV, and may change it by more where the two atoms aren't neighbours or leave their sites."}, "notes": ["Only the neutral defect was calculated, though in a crystal with a gap a charged one may cost less.", "An element's sites are numbered in the order in which the structure lists them.", "The remaining notes are on the crystal's structure and ground state.", "The gap in r²SCAN is typically 20 to 30% too narrow, by our tests."], "values": {"energy_to_exchange_two_nearby_atoms_eV": null}, "structure": {"cell": {"a": 6.699, "b": 9.502, "c": 6.701}, "sites": [["Ca", "4c", 0.0062, 0.25, 0.0396], ["Ca", "8d", 0.2186, 0.0204, 0.7186], ["As", "4c", 0.4834, 0.25, -0.0019], ["N", "4a", 0, 0, 0]], "relaxed_in": "r²SCAN", "starting_structure": "a measured one from the Crystallography Open Database"}, "ground_state": {"method": "r²SCAN", "program": "dft", "energy_above_hull_meV_per_atom": 0, "magnetic_order": "none"}, "notes_on_the_results": {"notes": ["Its energy isn't settled. Of the 45 atoms over 5.1 Å away, it moves 4 by more than the 0.5 Å that is allowed. The largest such move is Ca's 0.66 Å, so the supercell may be too small for it, or the crystal unstable. In a supercell of 80 atoms that repeats every 13.4 Å, the calculation gave 6.35 eV for the exchange of As–Ca2 (3.26 Å). A lone swap's energy in this crystal may be very different, so nothing here counts as a value. A learned potential (PET-OMat) gave DFT its first guess. As–Ca2 (3.06 Å) doesn't count, since on relaxing one of the two atoms goes back to its own site."]}, "run_times": {"this_property": ["The learned potential PET-OMat, relaxations of a supercell with an antisite pair (80 atoms, 6 defect positions): 2.6 min on 16 vCPUs (AMD EPYC).", "r²SCAN relaxation in a fixed cell, 11 runs (80 atoms, 4 k-points): from 89 s (6 steps) to 13 min (7 steps) on 4 vCPUs, summing to 48 min.", "r²SCAN relaxation in a fixed cell, 9 runs (80 atoms, 4 k-points, spin-polarised): from 68 s (5 steps) to 2.8 min (6 steps) on 16 vCPUs, summing to 16 min.", "r²SCAN relaxation in a fixed cell, 3 runs (80 atoms, 4 k-points): from 5 s (7 steps) to 7 s (spin-polarised, 5 steps) on one H100 GPU, summing to 20 s.", "r²SCAN single point, 23 runs (80 atoms): from 1.8 min (2×2×2 k-mesh) to 23 min (4 k-points, spin-polarised) on 4 vCPUs, summing to 3.2 h.", "r²SCAN single point (80 atoms, 4 k-points, spin-polarised): 6 s on one H100 GPU.", "r²SCAN single point (80 atoms, 4 k-points, spin-polarised): 2.0 min on 16 vCPUs (AMD EPYC).", "r²SCAN single point, 2 runs (20 atoms): 9 s (16 k-points) and 11 s (32 k-points) on 4 vCPUs (AMD EPYC).", "Together these used 21 vCPU-hours and 25 s of an H100.", "Its runs, timed or not, include those on the perfect crystal."]}}